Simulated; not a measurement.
{"formula": "V(SO4)F", "space_group": "P-1", "property": "band gap", "method": {"name": "HSE06, without phonons or spin–orbit coupling", "program": "dft", "known_error": "In our tests on seven magnetic oxides of Ti or V, HSE06's gap was 0.9 to 2.2 eV wider than the measured one."}, "notes": ["The least direct gap is taken within one spin.", "Excitations within a partly filled d shell can absorb light far below this gap.", "Coordinates of k are in the reciprocal axes of the conventional cell.", "The remaining notes are on the crystal's structure and ground state.", "r²SCAN+U can choose the wrong magnetic order, or give one to a crystal that really has none."], "caution": "The crystal's structure or ground state is in some doubt; see the notes after the results.", "values": {"band_gap_eV": 2.98, "gap_type": "indirect", "valence_top_at": "zone-boundary point k = (0.5, −0.5, 0)", "conduction_bottom_at": "zone-boundary point k = (0, 0.5, 0)", "least_direct_gap_eV": 3.06, "least_direct_gap_at": "zone-boundary point k = (0.5, −0.5, 0)", "sizes_of_the_largest_moments_within_atomic_spheres_μB": {"V": 1.54}}, "structure": {"cell": {"a": 5.151, "b": 5.187, "c": 7.269, "alpha": 108.18, "beta": 109.31, "gamma": 95.24}, "sites": [["V", "1a", 0, 0, 0], ["V", "1b", 0, 0, 0.5], ["S", "2i", 0.3336, 0.6343, 0.2622], ["O", "2i", 0.1314, 0.6699, 0.37], ["O", "2i", 0.2692, 0.761, 0.1022], ["O", "2i", 0.3113, 0.3322, 0.1634], ["O", "2i", 0.3788, 0.2468, 0.582], ["F", "2i", 0.112, 0.9425, 0.7644]], "relaxed_in": "r²SCAN+U (U = 1 eV on V)", "starting_structure": "a guess, made by putting other elements into another crystal's structure, and relaxing or resizing it with learned potentials"}, "ground_state": {"method": "r²SCAN+U", "program": "dft", "energy_above_hull_meV_per_atom": 0, "band_gap_eV": 1.28, "magnetic_order": "ferromagnetic", "kind_of_order_is_decided_in_this_method": false}, "notes_on_the_results": {"notes": ["Both edges belong to the majority spin.", "The remaining notes are on the crystal's structure and ground state.", "The magnetic order is undecided, since the lowest states are too close to rank with confidence.", "The gap depends on the order: in r²SCAN+U and on the same k-points, another state, with opposed spins and no net moment, has a gap that is 0.28 eV wider."]}, "run_times": {"this_property": ["HSE06 single point with band energies (14 atoms, 48 k-points, bands at 4 k-points, spin-polarised): 45 s on 16 vCPUs (AMD EPYC)."]}}